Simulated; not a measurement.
{"fragment": "SiBr2CH3", "formula": "SiCH3Br2", "face": "ScSi(010)", "about": "Part of a network of reactions for the thermal atomic layer deposition of ScSi on itself. The slab was cut from the crystal at rev-vdW-DF2's lattice (a = 3.975, b = 9.870, c = 3.658 Å), and is 7.6 Å thick, with its lowest 50% of atoms held and Sc and Si outermost. In rev-vdW-DF2 it had the lowest surface energy of 26 endings of 9 low-index faces that aren't polar, each in its smallest cell, at chemical potentials midway between those of the film's equilibria with its two neighbouring solids. In rev-vdW-DF2's tests of this slab with Cl, CO and an adatom, a finer k-mesh than the energies' moved an energy of adsorption by up to 0.01 eV (0.6%), a wider cell (where the site was the same) by 0.007 eV (0.3%), and more held layers by 0.02 eV (1.1%), where the percentages are of those energies' mean size. Its low work function can bring the program's warning of density in the vacuum, but 7.5 Å more vacuum moved the energies of HN(CH₃)₂, CH₃ and Br by at most 0.001 eV (0.1% of their binding).", "method": "Plane-wave PAW DFT. rev-vdW-DF2 made the structures and vibrations, from starts that learned potentials proposed, and r²SCAN+rVV10, optB88-vdW and RPBE are single points on those structures. optB88-vdW is close kin to rev-vdW-DF2, so their agreement shows little, and RPBE has no dispersion, so it binds large fragments too weakly. A star marks what is adsorbed. Each fragment is alone in its cell on a clean face, where a film that grows is crowded and rough. Energies are electronic, with no zero-point energy unless they say so. The slab is Sc32Si32, with its lowest 32 atoms held, in a cell of 1.16 nm² by 25 Å, with a dipole correction. Its k-mesh is 2×2 shifted for structures and 3×3 for energies, which are extrapolated from a Gaussian smearing of 0.2 eV. Each energy had a search for lower electronic states. rev-vdW-DF2's also tested for a magnet, and the other methods have spin only where it found one. Free molecules and solids were relaxed in rev-vdW-DF2 too, in cells and meshes of their own, and each method has one cutoff for them and the slab. Atoms count as bonded within 1.22 times the sum of their covalent radii plus 0.1 Å, and hollows of different stacking aren't told apart. Wavenumbers are with the slab held still, so by the reduced mass the stretch of a bond to one of its atoms is too low, by up to about half where that atom is much the lighter.", "search": "The learned potential PET-MAD relaxed 112 starts, which were made by docking it at random sites. It then tried 64 changes to the lowest. Another learned potential relaxed 144 more starts. DFT relaxed 7 of the proposed structures.", "known_errors": ["Against 9 binding energies of H, O and small molecules on Ru, Rh and Ir, derived from measurements, the mean absolute error was 0.33 eV (29% of the mean size) in rev-vdW-DF2, 0.49 (43%) in r²SCAN+rVV10, 0.33 (29%) in optB88-vdW and 0.29 (25%) in RPBE. In rev-vdW-DF2, all of them were too strong. RPBE's error is mostly that of NH₃ and two alkanes, which it binds too weakly or not at all. In rev-vdW-DF2, 7 differences between them of over 0.2 eV (0.61 on average) were 25% off, and 100% had the right sign. So rev-vdW-DF2 missed our pass mark (0.2 eV and 25%, with differences under 50% off and 85% right in sign). Trends between faces are barely tested. No measured case had a halogen, a precursor or a large ligand, or was on Mo or a compound.", "A random 75 early fragments were searched again, about three times as hard and from another seed. In rev-vdW-DF2 that found a state over 0.1 eV lower (3% of a mean formation energy) in 6 of them, by at most 0.8 eV. The larger ones among them had had about 50 to 65 starts on PET-MAD, where later ones have 112."], "first_starts_that_became_something_else_on_PET-MAD": {"SiCH3* + 2 Br*": 78}, "formation_energy_eV": {"reaction": "CH4(g) + SiH4(g) + 2 HBr(g) → SiBr2CH3* + 3.5 H2(g)", "rev-vdW-DF2": -3.25, "r²SCAN+rVV10": -3.28, "optB88-vdW": -3.39, "RPBE": -2.06, "range": "1.33 eV, 44% of their mean size (0.14 eV without RPBE)", "signs": "agree"}, "in_rev-vdW-DF2": {"bonded": "C to 1 Sc; H to 1 Sc; Si to 2 Sc; Br to 2 Sc", "bonds_to_the_slab_Å": {"C1–Sc(s)": [2.63], "H3–Sc(s)": [2.29], "Si5–Sc(s)": [2.7, 3.23], "Br7–Sc(s)": [2.87, 2.92]}, "own_bonds_Å": {"C1–H2": 1.11, "C1–H3": 1.11, "C1–H4": 1.1, "C1–Si5": 1.94, "Si5–Br6": 2.35, "Si5–Br7": 2.69}, "bader_charge_e": -1.02, "bader_charges_e": {"C1": -0.76, "H2": -0.01, "H3": -0.03, "H4": 0.07, "Si5": 1.02, "Br6": -0.65, "Br7": -0.66}, "work_function_eV": {"clean": 2.93, "with_it": 3.92}, "d_band_centre_of_the_bonded_atoms_when_clean_eV": 1.38, "largest_move_of_a_slab_atom_Å": 0.17, "wavenumbers_cm-1": "24 34 47 61 74 107 145 154 194 220 299 351 576 697 716 1184 1393 1448 2785 2887 3010", "structure_Å": "C1 0.00 0.00 2.60; H2 -0.93 0.60 2.57; H3 -0.11 -0.94 2.00; H4 0.09 -0.35 3.64; Si5 1.53 1.12 2.16; Br6 1.93 1.99 4.31; Br7 3.19 -0.98 2.40; Sc(s) -0.73 0.13 0.08; Sc(s) 1.73 2.79 0.05; Sc(s) 2.21 -2.49 0.10; Sc(s) 4.56 0.08 0.11"}, "doubts": ["Some of these results are doubtful; see the notes after them."], "notes_on_the_results": {"doubts": ["In DFT 6 of its 7 starts didn't stay whole, and the lowest of those became SiBrCH3* + Br*, so this minimum may be a high and short-lived one, whose energy is no guide to how strongly the face binds it."]}, "run_times": ["a search for a fragment's poses with the learned potential PET-MAD (71 atoms): 545 s on 16 vCPUs (Intel Xeon).", "relaxations with a learned potential, and not DFT (71 atoms): 7 s on one shared H100.", "rev-vdW-DF2 relaxation of a slab, 8 runs (64 to 71 atoms): 66 to 259 s each on 16 vCPUs (AMD EPYC, AMD EPYC 9755, Intel Xeon).", "rev-vdW-DF2 single point on a slab, with a search for lower electronic states, 3 runs (64 to 71 atoms): 26 to 703 s each on 16 vCPUs (AMD EPYC, Intel Xeon).", "r²SCAN+rVV10 single point on a slab, with a search for lower electronic states, 2 runs (64 to 71 atoms): 99 to 117 s each on 16 vCPUs (AMD EPYC).", "optB88-vdW single point on a slab, with a search for lower electronic states, 2 runs (64 to 71 atoms): 34 to 50 s each on 16 vCPUs (AMD EPYC).", "RPBE single point on a slab, with a search for lower electronic states, 2 runs (64 to 71 atoms): 41 to 48 s each on 16 vCPUs (AMD EPYC, Intel Xeon).", "rev-vdW-DF2 force constants of an adsorbate by finite differences in the DFT code, 2 runs (71 atoms): 230 to 296 s each on 16 vCPUs (AMD EPYC, Intel Xeon)."]}